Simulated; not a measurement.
{"formula": "WMo3", "space_group": "Fm-3m", "property": "optical response and colour of a metal", "method": {"name": "r²SCAN", "program": "dft", "known_error": "In our tests on 21 metals, its reflectance near 633 nm missed the measured one by 4 percentage points in the median, but by 19 to 28 in copper, TiN and AuAl₂, and in an earlier test by 38 in VN."}, "notes": ["The spectrum is that of independent particles, without local fields or spin–orbit coupling. The free electrons' damping isn't calculated, but taken as 0.1 eV. The transitions between bands are smeared by 0.1 eV, and their lifetimes, which would smooth peaks and dips, are left out.", "A reflectance is a flat surface's at normal incidence, and the colour is that of its mirror reflection in daylight. They and ε are means over polarisations. The film is free-standing and has that mean ε, and the sunlight is AM1.5G. The sphere is far smaller than the wavelength, and a value for a range is a mean over photon energy.", "The lowest plasmon is taken as the first energy at which ε₁ rises through zero with an ε₂ under 2, or under 5 if that zero is sharp. The strongest peak of energy loss can lie far higher. Over 8 eV ε₁ often grazes zero, so the plasmon can be many eV wide, and another zero could have counted. Its energy hasn't been tested against measurement."], "values": {"unscreened_plasma_energy_of_free_electrons_eV": 7.39, "lowest_plasmon_eV": 10.89, "interband_onset_eV": null, "reflectance_percent": {"450 nm": 60, "550 nm": 56, "633 nm": 59, "650 nm": 60}, "permittivity_at_633_nm": {"ε1": 0.87, "ε2": 28}, "interband_ε2": {"0.5 eV": 42, "0.75 eV": 27, "1 eV": 24, "1.25 eV": 20, "1.5 eV": 22, "2 eV": 27, "3 eV": 25, "5 eV": 28}, "colour_CIELAB": {"L*": 80, "a*": 2, "b*": -2, "C*": 3}, "sunlight_absorbed_by_an_opaque_piece_percent": 35, "daylight_through_a_10_nm_film_percent": 15, "absorption_of_a_small_sphere_in_water_um2_per_um3": {"400 to 700 nm": 9.1, "700 to 1350 nm": 4.7}, "mean_interband_ε2_from_800_to_2500_nm": 24}, "structure": {"cell": {"a": 6.311}, "sites": [["W", "4a", 0, 0, 0], ["Mo", "4b", 0.5, 0.5, 0.5], ["Mo", "8c", 0.25, 0.25, 0.25]], "relaxed_in": "r²SCAN", "starting_structure": "a calculated one from the Open Quantum Materials Database"}, "ground_state": {"method": "r²SCAN", "program": "dft", "energy_above_hull_meV_per_atom": 1, "magnetic_order": "none"}, "notes_on_the_results": {"notes": ["The mean ε₁ first rises through zero at 1.52 eV, but with an ε₂ of 24 that is too damped to count as a plasmon. The lowest zero that is sharp, or has little loss, is the plasmon at 10.89 eV.", "Up to 8 eV, the mean ε₂ of the transitions between bands has local peaks of 30 at 2.6 eV and 28 at 4.8 eV. It is already over 1 at 0.3 eV, the lowest energy that is looked at, so no onset is given. A clear window, in which it stays under 1 just above the plasmon, is looked for only where the plasmon lies under 5 eV.", "The absorption of a small sphere of it in water has no strong, clear peak between 0.5 and 5 eV. The sphere's plasmon needs ε₁ near −3.5 and a small ε₂."]}, "run_times": {"this_property": ["r²SCAN single point with independent-particle optics (4 atoms, 1,024 k-points, 40 empty bands): 1.7 min on 4 vCPUs (AMD EPYC)."]}}